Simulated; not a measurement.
{"formula": "Ca3Ag2Br8", "space_group": "C2/m", "property": "relaxed structure and formation energy", "method": {"name": "r²SCAN+rVV10", "program": "dft"}, "notes": ["A learned potential took the relaxation's first steps, and DFT finished it. No distortion of lower symmetry was looked for, except any that an order of spins or orbitals brings, so the crystal may be unstable against one.", "The hull is built from a list of measured and predicted phases of these elements, in the same method. Most of those were relaxed by a learned potential and then loosely by DFT, which in a few left the potential's cell as it was.", "In our tests the cohesive energies of 22 transition metals missed by 0.4 eV per atom on average, and a compound carries its elements' errors in proportion.", "A label such as Ca1 counts that element's sites, in the structure's order.", "The formation energy is relative to fcc Ag, fcc Ca and solid Br₂.", "Our list of phases has no other structure of this formula, so none was compared.", "r²SCAN+rVV10 puts Cu's and Ag's filled d levels too high, so such a compound's gap is typically 1 to 2 eV too narrow, and can close."], "values": {"formation_energy_eV_per_atom": -1.703, "energy_above_hull_meV_per_atom": 22, "cohesive_energy_eV_per_atom": 3.61, "band_gap_eV": 3.54, "gap_is_direct": true, "least_direct_gap_eV": 3.54, "density_g_per_cm3": 4.09, "volume_Å3_per_atom": 30.46, "magnetic_order": "none", "dimensions_of_bonding": 3, "is_polar": false, "nearest_neighbours_Å": {"Ag–Br": 2.63, "Ca–Br": 2.87}, "neighbours": {"Ag": "4 Br (2 at 2.63, 1 at 2.64 and 1 at 3.19 Å) and 1 Ag at 2.96 Å [AgBr₄, with angles of 87, 88 and 120°]", "Ca1": "6 Br (4 at 2.87 and 2 at 2.93 Å) [CaBr₆ octahedron, angles 85 to 95°]", "Ca2": "6 Br (4 at 2.87 and 2 at 2.94 Å) [CaBr₆ octahedron, angles 85 to 95°]", "Br1": "3 Ca (1 at 2.93 and 2 at 2.94 Å) and 1 Ag at 3.19 Å", "Br2": "1 Ag at 2.64 Å and 2 Ca at 2.87 Å", "Br3": "1 Ag at 2.63 Å and 2 Ca at 2.87 Å"}, "lowest_mixture_of_other_formulas": [{"formula": "CaBr2", "space_group": "R-3m", "share_of_atoms": 0.692, "formation_energy_eV_per_atom": -2.298, "structure_is_from": "Alexandria"}, {"formula": "AgBr", "space_group": "Fm-3m", "share_of_atoms": 0.308, "formation_energy_eV_per_atom": -0.436, "structure_is_from": "the Materials Project"}], "energy_above_that_mixture_meV_per_atom": 22}, "structure": {"cell": {"a": 13.45, "b": 8.57, "c": 7.399, "beta": 111.79}, "sites": [["Ag", "4i", 0.3815, 0, 0.9195], ["Ca", "2a", 0, 0, 0], ["Ca", "4h", 0, 0.2519, 0.5], ["Br", "4i", 0.1262, 0, 0.751], ["Br", "4i", 0.371, 0, 0.2683], ["Br", "8j", 0.1267, 0.2337, 0.2625]], "relaxed_in": "r²SCAN+rVV10", "before_relaxation": {"source": "a calculated one from the Alexandria database", "space_group": "C2/m", "cell": {"a": 14.659, "b": 8.56, "c": 7.498, "beta": 111.08}, "sites": [["Ag", "4i", 0.3893, 0, 0.9318], ["Ca", "2a", 0, 0, 0], ["Ca", "4h", 0, 0.252, 0.5], ["Br", "4i", 0.1144, 0, 0.7485], ["Br", "4i", 0.3756, 0, 0.2746], ["Br", "8j", 0.1193, 0.2363, 0.2607]]}}, "notes_on_the_results": {"notes": ["Through its 4 Br, Ag shares corners with 9 Ca. Through its 6 Br, each Ca shares edges with 4 Ca, and corners with 6 Ag.", "The crystal's strongest bonds, judged by their lengths, formed layers before its relaxation, and now form a three-dimensional network. A bond that joins them, Ag–Br, has shortened from 3.76 to 3.19 Å.", "The CaBr₂ in the mixture lies 7 meV per atom below a measured form, which is in space group Pnnm (COD 4031227).", "No moments survive from a start with parallel spins.", "The band gap is direct, at Γ."], "on_the_method": {"known_error": "On compounds with a large volume per atom in our tests, it missed measured formation enthalpies by 0.06 eV per atom and volumes by 1.7% on average. Its competing phases and elements may have used any of our builds. Put on one zero, their energies agreed within 0.13 meV per atom in nine of ten, but about one magnetic run in fifty ended in another state."}}, "run_times": {"relaxation_and_ground_state": ["The learned potential PET-MAD, first guess at the structure, which DFT may not use (13 atoms): 15 s on 4 vCPUs (AMD EPYC).", "r²SCAN+rVV10 single point (13 atoms, 24 k-points, spin-polarised): 12 s on 4 vCPUs (Intel Xeon 6975P-C).", "r²SCAN+rVV10 relaxation, 2 runs (13 atoms): 19 s (24 k-points, 7 steps) and 25 s (105 k-points, 2 steps) on 4 vCPUs.", "r²SCAN+rVV10 single point with band energies (13 atoms, 24 k-points, bands at 75 k-points): 7 s on 16 vCPUs (AMD EPYC).", "r²SCAN+rVV10 single point with band energies (13 atoms, 24 k-points, bands at 15 k-points): 8 s on 4 vCPUs (Intel Xeon 6975P-C).", "Together these used 7.1 vCPU-minutes."]}}